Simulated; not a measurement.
{"formula": "YbNiSi2", "space_group": "Cmcm", "property": "relaxed structure and formation energy", "method": {"name": "r²SCAN", "program": "our DFT code", "known_error": "On alloys and other crystals with few anions or none in our tests, it missed measured formation enthalpies by 0.05 eV per atom and volumes by 1.5% on average."}, "notes": ["A learned potential took the relaxation's first steps, and DFT finished it. No distortion of lower symmetry was looked for, except any that an order of spins or orbitals brings, so the crystal may be unstable against one.", "The values with spin–orbit coupling rest on a further run, with no atom moved. All the others leave it out. In our tests on six compounds, our DFT code and VASP differed by 0.01 eV per atom on average in the coupling's effect on the formation energy.", "The hull is built from a list of measured and predicted phases of these elements, in the same method. Most of those were relaxed by a learned potential and then loosely by DFT, which in a few left the potential's cell as it was.", "In our tests the cohesive energies of 22 transition metals missed by 0.4 eV per atom on average, and a compound carries its elements' errors in proportion.", "The states at the Fermi level are averaged over about 0.1 eV.", "A label such as Si1 counts that element's sites, in the structure's order.", "The formation energy is relative to fcc Yb, ferromagnetic fcc Ni and diamond Si.", "r²SCAN binds trivalent Yb too weakly, by about 0.6 eV for each Yb atom beyond its usual error, and divalent YbCl₂ by 0.4, in our tests against measurement. It also puts Yb's filled 4f levels too high, which narrows the gap of a compound of divalent Yb or closes it."], "caution": "Some of these results are doubtful; see the notes after them.", "structure": {"cell": {"a": 3.994, "b": 16.379, "c": 3.91}, "sites": [["Yb", "4c", 0, 0.1072, 0.25], ["Ni", "4c", 0, 0.3223, 0.25], ["Si", "4c", 0, 0.459, 0.25], ["Si", "4c", 0, 0.7506, 0.25]], "relaxed_in": "r²SCAN", "before_relaxation": {"source": "a calculated one from the Materials Project", "space_group": "Cmcm", "cell": {"a": 4.075, "b": 16.884, "c": 3.843}, "sites": [["Yb", "4c", 0, 0.1099, 0.25], ["Ni", "4c", 0, 0.3244, 0.25], ["Si", "4c", 0, 0.4596, 0.25], ["Si", "4c", 0, 0.7516, 0.25]]}}, "values": {"formation_energy_eV_per_atom": -0.764, "energy_above_hull_meV_per_atom": 0, "cohesive_energy_eV_per_atom": 4.77, "band_gap_eV": 0.0, "states_at_fermi_level_per_eV_per_atom": 0.59, "unenhanced_sommerfeld_coefficient_mJ_per_K2_per_mol_of_atoms": 1.4, "density_g_per_cm3": 7.48, "volume_Å3_per_atom": 15.99, "magnetic_order": "none", "formation_energy_with_spin_orbit_eV_per_atom": -0.78, "band_gap_with_spin_orbit_eV": 0.0, "states_at_fermi_level_with_spin_orbit_per_eV_per_atom": 1.02, "dimensions_of_bonding": 3, "is_polar": false, "nearest_neighbours_Å": {"Ni–Si": 2.24, "Yb–Si": 3.0}, "neighbours": {"Yb": "10 Si at 3.00 to 3.14 Å and 4 Ni at 3.02 Å", "Ni": "5 Si (1 at 2.24, 2 at 2.29 and 2 at 2.32 Å) and 4 Yb at 3.02 Å", "Si1": "1 Ni at 2.24 Å, 2 Si at 2.37 Å and 6 Yb (4 at 3.00 and 2 at 3.14 Å)", "Si2": "4 Ni (2 at 2.29 and 2 at 2.32 Å), 4 Si at 2.79 Å and 4 Yb (2 at 3.04 and 2 at 3.08 Å)"}, "shortest_distances_of_other_pairs_Å": {"Ni–Ni": 3.66, "Yb–Yb": 3.91}, "lowest_mixture_of_other_formulas": [{"formula": "Yb2Ni3Si5", "space_group": "Ibam", "share_of_atoms": 0.833, "formation_energy_eV_per_atom": -0.733, "structure_is_by_analogy": true}, {"formula": "YbSi", "space_group": "Cmcm", "share_of_atoms": 0.167, "formation_energy_eV_per_atom": -0.732, "structure_is_from": "the Materials Project"}], "energy_above_that_mixture_meV_per_atom": -31}, "notes_on_the_results": {"notes": ["Learned potentials relaxed some other structures of this formula and put them higher, and DFT didn't calculate them. The nearest is in space group Immm, and is estimated to lie about 90 meV per atom higher.", "The relaxed crystal is itself among the listed phases, one from the Materials Project, and the Materials Project or the COD lists a sample in its space group.", "No lower state came from starting with parallel or opposed spins.", "Spin–orbit coupling's change in the states at the Fermi level is so large that it may come from a sharp peak in the density of states, and is then unreliable."]}, "run_times": {"relaxation_and_ground_state": ["Our DFT code, r²SCAN single point, 10 runs (8 atoms): from 12 s (270 k-points, light settings) to 4.7 min (270 k-points, spin-polarised, light settings) on 4 vCPUs (AMD EPYC), summing to 10 min.", "Our DFT code, r²SCAN single point, 4 runs (16 atoms, spin-polarised, light settings): from 46 s (168 k-points) to 81 s (192 k-points) on 16 vCPUs (AMD EPYC), summing to 3.8 min.", "Our DFT code, r²SCAN relaxation (8 atoms, 320 k-points, 8 steps): 43 s on 16 vCPUs (AMD EPYC).", "Our DFT code, r²SCAN single point with band energies (8 atoms, 360 k-points, bands at 286 k-points): 14 s on 16 vCPUs (AMD EPYC).", "Our DFT code, r²SCAN single point with density of states (8 atoms, 160 k-points, 1,280-point k-mesh for the density of states): 32 s on 4 vCPUs (AMD EPYC).", "Our DFT code, r²SCAN+SOC single point with density of states (8 atoms, 160 k-points, 1,280-point k-mesh for the density of states): 80 s on 16 vCPUs (AMD EPYC).", "Together these used 2.3 vCPU-hours."]}}